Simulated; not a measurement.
{"formula": "KGaSiO4", "space_group": "P31c", "property": "refractive index and optical absorption", "method": {"name": "r²SCAN by independent particles, moved to HSE06's gap, without excitons, local fields, phonons or spin–orbit coupling", "program": "dft", "known_error": "In our tests on 54 crystals with direct gaps over 1.2 eV, it missed the refractive index measured below the gap by 3% on average, while Abbe numbers were about a quarter too high, and absorption near the edge was often only half the measured."}, "notes": ["The remaining notes are on the crystal's structure and ground state.", "The gap in r²SCAN is typically 20 to 30% too narrow, by our tests."], "structure": {"cell": {"a": 5.176, "c": 8.915}, "sites": [["K", "2a", 0, 0, 0], ["Ga", "2b", "1/3", "2/3", 0.1943], ["Si", "2b", "1/3", "2/3", 0.8092], ["O", "2b", "1/3", "2/3", 0.9903], ["O", "6c", 0.0256, 0.3794, 0.7509]], "relaxed_in": "r²SCAN", "starting_structure": "a calculated one, made by putting other elements into a structure from the Materials Project or the Crystallography Open Database and relaxing it with the learned potential PET-OMat"}, "values": {"refractive_index_at_long_wavelengths": 1.57, "electronic_permittivity": 2.45, "refractive_index_at_589_nm": 1.58, "refractive_index_at_589_nm_by_polarisation": {"across c": 1.58, "along c": 1.57}, "birefringence_at_long_wavelengths": 0.016, "birefringence_at_589_nm": 0.017, "abbe_number": 66, "onset_of_direct_absorption_at_1_per_μm_eV": 6.86, "onset_above_band_gap_eV": 1.01, "onset_of_direct_absorption_at_10_per_μm_eV": 7.23, "direct_absorption_at_589_nm_per_μm": 0, "efficiency_of_an_ideal_solar_cell_0.5_μm_thick_by_direct_absorption_percent": 0.0}, "measured": ["Measured on KGaSiO4 (phase not stated): refractive index 1.579 (at 589 nm, greatest principal value).", "Measured on KGaSiO4 (phase not stated): refractive index 1.569 (at 589 nm, middle principal value)."], "ground_state": {"method": "r²SCAN", "program": "dft", "energy_above_hull_meV_per_atom": 0, "magnetic_order": "none"}, "notes_on_the_results": {"notes": ["Every transition is moved up by 1.17 eV, which makes the least direct gap 5.85 eV, as in HSE06. That is also its band gap.", "The transition across r²SCAN's least direct gap, at Γ, is weak: its Kane energy 2|p|²/m is 0.02 eV, as a mean over polarisations (0.03 across c and 0.00 along c). That is summed over the 2 transitions within about 0.03 eV of the lowest. The first transition at that point whose mean Kane energy is 1 eV or more lies 1.02 eV higher.", "Direct absorption that is under 1 per μm, but can still matter in a thick piece, begins at the least direct gap of 5.85 eV.", "The polarisations' onsets lie close together: their spread, from where one reaches 1 per μm to where all do, is 0.07 eV.", "Up to 13 eV, the mean ε₂, smoothed by 0.1 eV, has peaks of 1.8 at 9.4 eV, 2.2 at 10.9 eV and 2.3 at 11.5 eV.", "The onsets share the error of HSE06's gap. In our tests on crystals other than halides to which it gave 4 to 6 eV, HSE06 missed 14 measured band gaps by 0.4 eV on average, nearly always too narrow, and 28 edges of absorption by as much, either way."]}, "run_times": {"this_property": ["HSE06 single point with band energies (14 atoms, 48 k-points, bands at 2 k-points): 29 s on 16 vCPUs (AMD EPYC).", "r²SCAN single point with independent-particle optics (14 atoms, 96 k-points, 94 bands, k·p interpolation between the k-points): 38 s on 4 vCPUs (AMD EPYC).", "r²SCAN single point with independent-particle optics (14 atoms, 96 k-points, 1 k-point for the optics, 28 empty bands): 13 s on 4 vCPUs (AMD EPYC).", "Together these used 11 vCPU-minutes."]}}